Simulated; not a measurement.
{"formula": "V2O3(OH)2", "space_group": "C2/m", "property": "band gap", "method": {"name": "HSE06, without phonons or spin–orbit coupling", "program": "dft", "known_error": "In our tests on seven magnetic oxides of Ti or V, HSE06's gap was 0.9 to 2.2 eV wider than the measured one."}, "notes": ["The least direct gap is taken within one spin.", "HSE06's band edges were sought on its k-mesh, at points where the ground state's bands lie at or near their edges, and where its own levels pointed to a narrower gap. So a place that symmetry doesn't fix is usually taken from those bands, and is only rough.", "HSE06 can hold up moments and open a false gap in a compound that is really a metal, as many with one d electron or a mixed valence are.", "Coordinates of k are in the reciprocal axes of the conventional cell.", "The remaining notes are on the crystal's structure and ground state.", "r²SCAN+U+rVV10 can choose the wrong magnetic order, or give one to a crystal that really has none.", "A U can give moments to a compound with one d electron that really has none, as it does the metal SrVO₃, and VO₂, whose ions really pair."], "caution": "The crystal's structure or ground state is in some doubt; see the notes after the results.", "values": {"band_gap_eV": 2.3, "gap_type": "indirect", "valence_top_at": "near k = (0.67, 0.22, −0.4)", "conduction_bottom_at": "near k = (1, 0.44, 0)", "least_direct_gap_eV": 2.63, "least_direct_gap_at": "near k = (1, 0.33, −0.5)", "sizes_of_the_largest_moments_within_atomic_spheres_μB": {"V": 0.78}}, "measured": ["Measured on V2H2O5 (C2/m): optical gap 1.2 eV (nanostructure, absorption onset from reflectance)."], "structure": {"cell": {"a": 11.591, "b": 2.995, "c": 4.919, "beta": 92.39}, "sites": [["V", "4i", 0.1441, 0, 0.8905], ["O", "2a", 0, 0, 0], ["O", "4i", 0.3116, 0, 0.8629], ["O", "4i", 0.3698, 0, 0.3604], ["H", "4i", 0.3558, 0, 0.5601]], "relaxed_in": "r²SCAN+U+rVV10 (U = 1 eV on V)", "starting_structure": "a calculated one from the Materials Project"}, "ground_state": {"method": "r²SCAN+U+rVV10", "program": "dft", "energy_above_hull_meV_per_atom": 43, "band_gap_eV": 0.81, "magnetic_order": "ferromagnetic", "kind_of_order_is_decided_in_this_method": false}, "notes_on_the_results": {"notes": ["Both edges belong to the majority spin.", "The remaining notes are on the crystal's structure and ground state.", "The magnetic order is undecided, since the lowest states are too close to rank with confidence.", "The gap depends on the order: in r²SCAN+U+rVV10 and on the same k-points, another state, with opposed spins and no net moment, has a gap that is 0.11 eV wider."]}, "run_times": {"this_property": ["HSE06 single point with band energies (9 atoms, 135 k-points, bands at 13 k-points, spin-polarised): 33 s on 16 vCPUs (AMD EPYC)."]}}